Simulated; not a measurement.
{"formula": "Mg2HgZn2Se5", "space_group": "I-4m2", "property": "infrared spectrum", "method": {"name": "r²SCAN+rVV10, from the harmonic vibrations at Γ and the Born charges, with the response to a field in r²SCAN", "program": "dft", "known_error": "In our tests of r²SCAN on 200 measured infrared and Raman lines of 41 crystals, half of the frequencies were within 1.6% and nine in ten within 7%, soft ones worst, but no intensity was compared with a measurement."}, "notes": ["By symmetry, the optical modes are 4A1, seen in Raman spectra alone; and 5B2 + 9E, seen in both Raman and infrared spectra.", "Only a few kinds of bond are examined in naming a mode's motion, so it may also stretch others.", "The lines are at their harmonic, transverse frequencies. Stability away from Γ wasn't calculated. Intensities are areas, averaged over directions and for a mole of the formula as it's written. A relative one has the largest as 100, and is null where symmetry forbids the line. Brackets give the direction of the field that is absorbed. Only the main shares of the kinetic energy are given.", "The values leave out spin–orbit coupling.", "The remaining notes are on the crystal's structure and ground state.", "The gap in r²SCAN+rVV10 is typically 20 to 30% too narrow, by our tests."], "caution": "Some of these results are doubtful; see the notes after them.", "structure": {"cell": {"a": 4.123, "c": 29.506}, "sites": [["Mg", "4e", 0, 0, 0.1987], ["Hg", "2a", 0, 0, 0], ["Zn", "4e", 0, 0, 0.3985], ["Se", "2c", 0, 0.5, 0.25], ["Se", "4f", 0, 0.5, 0.0562], ["Se", "4f", 0, 0.5, 0.6475]], "relaxed_in": "r²SCAN+rVV10", "starting_structure": "a calculated one, made by putting other elements into a structure from the Materials Project or the Crystallography Open Database and relaxing it with the learned potential PET-OMat"}, "values": {"infrared_active_lines": 14, "strongest_line_cm-1": 283, "its_intensity_km_per_mol": 532, "total_intensity_km_per_mol": 2327, "highest_polar_longitudinal_frequency_cm-1": 349, "lines": [{"frequency_cm-1": 24, "symmetry": "E (⊥ c)", "relative_intensity": 2, "raman_active": true, "kinetic_energy": "Hg 55%, Se 28%"}, {"frequency_cm-1": 47, "symmetry": "E (⊥ c)", "relative_intensity": 0, "raman_active": true, "kinetic_energy": "Se 50%, Zn 42%"}, {"frequency_cm-1": 59, "symmetry": "E (⊥ c)", "relative_intensity": 0, "raman_active": true, "kinetic_energy": "Se 63%, Zn 23%"}, {"frequency_cm-1": 75, "symmetry": "E (⊥ c)", "relative_intensity": 0, "raman_active": true, "kinetic_energy": "Se 69%, Mg 21%"}, {"frequency_cm-1": 80, "symmetry": "B2 (∥ c)", "relative_intensity": 1, "raman_active": true, "kinetic_energy": "Se 48%, Hg 43%"}, {"frequency_cm-1": 89, "symmetry": "A1", "relative_intensity": null, "raman_active": true, "kinetic_energy": "Se 60%, Zn 37%"}, {"frequency_cm-1": 139, "symmetry": "B2 (∥ c)", "relative_intensity": 0, "raman_active": true, "kinetic_energy": "Se 52%, Zn 24%, Hg 20%"}, {"frequency_cm-1": 154, "symmetry": "E (⊥ c)", "relative_intensity": 58, "raman_active": true, "kinetic_energy": "Se 81%"}, {"frequency_cm-1": 174, "symmetry": "A1", "relative_intensity": null, "raman_active": true, "kinetic_energy": "Se 90%"}, {"frequency_cm-1": 184, "symmetry": "B2 (∥ c)", "relative_intensity": 16, "raman_active": true, "kinetic_energy": "Se 87%"}, {"frequency_cm-1": 195, "symmetry": "E (⊥ c)", "relative_intensity": 29, "raman_active": true, "kinetic_energy": "Se 56%, Zn 44%", "motion": "stretches Zn–Se"}, {"frequency_cm-1": 204, "symmetry": "B2 (∥ c)", "relative_intensity": 50, "raman_active": true, "kinetic_energy": "Zn 56%, Se 43%", "motion": "stretches Zn–Se"}, {"frequency_cm-1": 206, "symmetry": "E (⊥ c)", "relative_intensity": 46, "raman_active": true, "kinetic_energy": "Se 53%, Zn 46%", "motion": "stretches Zn–Se"}, {"frequency_cm-1": 221, "symmetry": "A1", "relative_intensity": null, "raman_active": true, "kinetic_energy": "Zn 58%, Se 41%", "motion": "stretches Zn–Se"}, {"frequency_cm-1": 274, "symmetry": "E (⊥ c)", "relative_intensity": 37, "raman_active": true, "kinetic_energy": "Mg 76%, Se 24%", "motion": "stretches Mg–Se"}, {"frequency_cm-1": 283, "symmetry": "E (⊥ c)", "relative_intensity": 100, "raman_active": true, "kinetic_energy": "Mg 75%, Se 25%", "motion": "stretches Mg–Se"}, {"frequency_cm-1": 317, "symmetry": "B2 (∥ c)", "relative_intensity": 96, "raman_active": true, "kinetic_energy": "Mg 79%, Se 19%", "motion": "stretches Mg–Se"}, {"frequency_cm-1": 338, "symmetry": "A1", "relative_intensity": null, "raman_active": true, "kinetic_energy": "Mg 91%", "motion": "stretches Mg–Se"}]}, "ground_state": {"method": "r²SCAN+rVV10", "program": "dft", "energy_above_hull_meV_per_atom": 29, "magnetic_order": "none"}, "notes_on_the_results": {"notes": ["The second strongest line, at 317 cm⁻¹, is 96% as strong as the strongest, so a small error could make them change places.", "The Born charges, as means over directions and each element's atoms, are 2.04 for Mg, 2.48 for Hg, 2.02 for Zn and −2.12 for Se. A line's dipole needn't follow from the mean Born charges, since their principal values run from −2.56 to −1.76 for Se."]}, "run_times": {"this_property": ["r²SCAN+rVV10 finite-difference Γ-point phonons with their ground state (10 atoms, 128 k-points): 8 s on one H100 GPU.", "r²SCAN DFPT permittivity and Born charges with their ground state (10 atoms, 128 k-points, further k-points of its own for the field's response): 5 s on one H100 GPU.", "Together these used 13 s of an H100."]}}